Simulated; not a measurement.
{"property": "XPS core-level shifts at a defect", "host": "α-quartz SiO₂", "formula": "SiO2", "space_group": "P3_221", "defect": "B on a site of Si next to Sn on a site of Si", "symbol": "B_Si–Sn_Si(-1)", "charge": -1, "series": ["Core-level shifts of B in α-quartz SiO₂", "Core-level shifts of Sn in α-quartz SiO₂", "Core-level shifts of the host's atoms around a guest on a site of Si next to Sn on a site of Si in α-quartz SiO₂"], "method": "Every value is calculated by DFT, and not measured, in the plane-wave PAW program VASP 6.6.1. The cell has 144 sites, on a lattice from r²SCAN in our DFT code, with one mean-value k-point, a cutoff of 410 eV and the PAW files B_GW, O, Si_GW and Sn_d. The start is the lowest state of this charge in an earlier search of many sites, shapes and spins, in r²SCAN and HSE06. Its relaxation is in the meta-GGA r²SCAN, as a closed shell. That state's bonds, charges and core levels are used to choose at most three atoms, within 5.5 Å of the defect. On that structure, r²SCAN, the screened hybrid HSE06 and the GGA PBEsol give each one's binding energy as the difference of two total energies (ΔSCF), without and with a whole core hole. Its electron leaves the cell, the valence electrons relax, and the atoms and the other core electrons are held. The hole has no spin, and there is no spin–orbit coupling. Such an energy holds a constant of the PAW file, so only its shift is given, from a reference in the same supercell. Our own code aligns each cell with the perfect one by its far atoms' core levels, and takes out the potential of a charged defect's images, as Kumagai and Oba's point charges (Phys. Rev. B 89, 195205) in the crystal's calculated static permittivity. Bader charges are from critic2, with the smooth valence density summed in the whole density's basins, so they can differ from all-electron ones. The warm-ups start from neutral atoms' density, which in a charged cell draws a harmless warning from VASP's mixer (BRMIX).", "definitions": "A positive shift is to a higher binding energy. It's that between two peaks of one sample, with one Fermi level, in the limit of few defects. A defect that moves the Fermi level also moves all the peaks together, which isn't counted. A charged defect's own potential is counted, with no screening by free carriers or by a nearby defect of the other sign. The initial-state part is from the Kohn–Sham core level in the ground state, and the screening part is the rest, which is negative where the electrons screen the hole better than at the reference. The final state is the one that an SCF with a closed shell reached, and there are no satellites, widths or intensities. Few atoms lie beside a dilute defect, so a shift doesn't show that its peak could be seen. A small v is a vacancy.", "lab_check": "This method missed its lab check, whose mark was a mean miss of 25%. On 36 shifts of a host's atom with one or two known bonds changed, r²SCAN's mean miss was 0.63 eV, or 56% of the measured shifts' mean size (59% in HSE06 and 52% in PBEsol). Of the 34 that were measured at 0.3 eV or more, it gave 33 the right sign and 1 almost no shift, but it gave the smaller shift of Si–H in silicon the wrong sign. All are lines of O, C, Si, Ge or As, so no metal's line was checked, and none was measured at a lone defect in a bulk crystal. They are of the same bond at a surface, at an interface or in a film, where its strain, screening and charge differ. Our shift was too large in 13 of the 14 where our defect was charged (mostly O–H), and too small in 15 of the 22 where it was neutral. On 6 shifts between two forms of a guest, mostly in heavily doped or implanted samples, r²SCAN's mean miss was 2.55 eV (89%), with every sign right. Most of that miss is from two shifts in SiO₂ between forms of opposite charge, which it made about 2.5 times too large.", "known_error": "In our tests in r²SCAN, a cell about twice as large moved 35 shifts at 16 charged defects by a mean 0.02 eV (1.5% of their mean size) and at most 0.08, and 12 shifts at 6 neutral ones by a mean 0.04 eV (6%) and at most 0.15, at a deep defect in silicon. A cutoff of 600 eV with harder PAW files for the light elements moved 20 shifts by a mean 0.01 eV (0.7%). Like atoms' core levels in the perfect cells differ by up to 0.04 eV, and mostly by under 0.01, so a shift of under 0.1 eV means little. Searching 61 defects again, with three times the random moves, found a lower state at 7 of their 183 stable charges (4%).", "notes": ["In our test on one pair of gas molecules, the frozen core of this PAW file for B made the B 1s shift 7% larger than all-electron ΔSCF's in PySCF."], "lines": [{"line": "B 1s", "atom": "B1", "which": "the defect's own B", "neighbours_in_r²SCAN": "4 O at 1.46 to 1.48 Å", "Bader_charge_in_r²SCAN_e": 2.41, "against": "the line of B_Si(-1) in the same crystal", "shift_eV": {"r²SCAN": -0.2, "HSE06": -0.21, "PBEsol": -0.19}, "agreement_between_methods": "The three methods agree on the sign. They span 0.02 eV, or 10% of their mean size.", "parts_in_r²SCAN_eV": {"initial_state": -0.04, "screening": -0.16}, "alignment_and_images_included_in_r²SCAN_eV": 0.11, "reference_sites_in_r²SCAN": [{"neighbours": "4 O at 1.47 to 1.48 Å", "Bader_charge_e": 2.43}]}, {"line": "Sn 3d", "atom": "Sn2", "which": "the defect's own Sn", "neighbours_in_r²SCAN": "4 O at 1.89 to 1.95 Å", "Bader_charge_in_r²SCAN_e": 2.5, "against": "the line of Sn_Si(0) in the same crystal", "shift_eV": {"r²SCAN": -1.18, "HSE06": -1.18, "PBEsol": -1.17}, "agreement_between_methods": "The three methods agree on the sign. They span 0.01 eV, or 1% of their mean size.", "parts_in_r²SCAN_eV": {"initial_state": -1.12, "screening": -0.06}, "alignment_and_images_included_in_r²SCAN_eV": -0.77, "reference_sites_in_r²SCAN": [{"neighbours": "4 O at 1.91 to 1.92 Å", "Bader_charge_e": 2.53}]}, {"line": "O 1s", "atom": "O5", "which": "the O whose bonds the defect changes most, or one of several such, which is on or near a site of its own, 1.5 Å from the nearest part of the defect", "neighbours_in_r²SCAN": "1 B at 1.48 Å and 1 Sn at 1.89 Å", "Bader_charge_in_r²SCAN_e": -1.34, "against": "the line of O in the perfect crystal", "shift_eV": {"r²SCAN": -2.45, "HSE06": -2.43, "PBEsol": -2.32}, "agreement_between_methods": "The three methods agree on the sign. They span 0.13 eV, or 5% of their mean size.", "parts_in_r²SCAN_eV": {"initial_state": -1.61, "screening": -0.84}, "alignment_and_images_included_in_r²SCAN_eV": -0.69, "reference_sites_in_r²SCAN": [{"neighbours": "2 Si at 1.61 to 1.62 Å", "Bader_charge_e": -1.62}]}], "structure_in_r²SCAN": {"shape": "One B lies on a 4-fold site of Si, with 4 O at 1.46 to 1.48 Å. One Sn lies 0.32 Å from a 4-fold site of Si, with 4 O at 1.89 to 1.95 Å. Those two atoms are 2.96 Å apart.", "largest_force_eV_per_Å": 0.03, "triplet_above_the_closed_shell_at_this_structure_and_k_point_eV": 4.87, "nearest_and_most_shifted_atoms": {"columns": "atom, x, y and z (Å from the defect's middle), Bader charge (e), and initial-state shift (eV; B 1s, O 1s, Si 2p and Sn 3d) from its own site in the perfect crystal, or for one of the defect's own atoms from its reference", "rows": ["B1 -0.462 1.112 0.865 +2.41 -0.04", "Sn2 0.463 -1.112 -0.864 +2.50 -1.12", "O3 -1.198 0.696 2.061 -1.60 -1.89", "O4 -0.892 2.432 0.379 -1.59 -1.86", "O5 -0.768 0.180 -0.239 -1.34 -1.61", "O6 0.983 1.087 1.200 -1.60 -1.67", "O7 1.717 -1.865 0.397 -1.45 -0.97", "O8 -0.556 -2.581 -1.623 -1.46 -1.01", "O9 1.634 -0.677 -2.358 -1.45 -0.95", "Si10 -1.725 2.927 -0.892 +3.22 -1.08", "Si11 -2.695 0.797 2.572 +3.22 -1.18", "Si12 1.936 0.742 2.440 +3.22 -1.00", "Si13 2.149 0.738 -2.903 +3.22 -0.91", "Si14 2.187 -3.318 0.858 +3.22 -0.85", "O15 -3.721 1.255 1.395 -1.62 -0.85", "Si16 -0.424 -3.596 -2.857 +3.22 -0.80"]}, "references": {"B_Si(-1)": "One B lies on a 4-fold site of Si, with 4 O at 1.47 to 1.48 Å.", "Sn_Si(0)": "One Sn lies on a 4-fold site of Si, with 4 O at 1.91 to 1.92 Å."}, "primitive_cell_Å": ["4.9192 0.0000 0.0000", "-2.4596 4.2602 0.0000", "0.0000 0.0000 5.4160"], "supercell_matrix": [[-2, 1, 0], [-2, -3, 0], [2, 1, 2]], "nearest_image_Å": 13}, "run_times": ["r²SCAN relaxation in VASP, with core levels, a triplet's single point and Bader charges, 3 runs (144 atoms): 1,062 to 1,082 s each on 16 vCPUs (AMD EPYC).", "r²SCAN relaxation of the perfect cell in VASP, with core levels and Bader charges (144 atoms): 271 s on 16 vCPUs (Intel Xeon).", "r²SCAN single point in VASP, and its Bader charges in critic2, 4 runs (144 atoms): 191 to 202 s each on 16 vCPUs (AMD EPYC).", "r²SCAN single points without a core hole and with each, in VASP, from a semilocal warm-up, 4 runs (144 atoms): 248 to 539 s each on 16 vCPUs (AMD EPYC, Intel Xeon).", "HSE06 single point without a core hole, in VASP, from a semilocal warm-up, 4 runs (144 atoms): 608 to 1,085 s each on 16 vCPUs (AMD EPYC, Intel Xeon).", "HSE06 single point with a core hole, in VASP, from a semilocal warm-up, 6 runs (144 atoms): 692 to 1,340 s each on 16 vCPUs (AMD EPYC, Intel Xeon).", "PBEsol single points without a core hole and with each, in VASP, from a semilocal warm-up, 4 runs (144 atoms): 157 to 425 s each on 16 vCPUs (AMD EPYC).", "PBEsol single point without a core hole, in VASP, from a semilocal warm-up (144 atoms): 74 s on 16 vCPUs (Intel Xeon)."]}